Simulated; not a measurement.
{"formula": "DyFeC2", "space_group": "Amm2", "property": "magnetic ordering temperature, exchange couplings and magnons", "method": {"name": "r²SCAN linear response, with a classical Monte Carlo", "program": "Our DFT code and UppASD 6.0.2"}, "notes": ["The spins are turned slightly, with all the electrons free to relax, and the energy is mapped on E = −Σ J e·e over pairs of unit vectors, so a positive J favours parallel spins.", "The model leaves out anisotropy, which can hold a collinear order against a small gain.", "The Curie–Weiss temperature is much rougher than an ordering temperature, and can have the wrong sign where couplings compete.", "A coupling's neighbours are the number of such pairs that an atom of its first site has, on average.", "The remaining notes are on the crystal's structure and ground state.", "Dy is calculated as trivalent, with its 4f electrons held in the core, so their moment and levels are left out. Its PAW file is pslibrary's, regenerated with an added f projector that was set by agreement with VASP.", "r²SCAN puts the magnetic metals Cr, Fe and Co too low in energy beside many of their compounds, so one that has been made can seem unstable, most of all where that element is among its competing phases.", "r²SCAN can give a metal moments that are too large, or that the real one lacks, and can choose the wrong order."], "caution": "Some of these results are doubtful; see the notes after them.", "structure": {"cell": {"a": 3.71, "b": 4.517, "c": 5.89}, "sites": [["Dy", "2a", 0, 0, 0], ["Fe", "2b", 0.5, 0, 0.406], ["C", "4e", 0.5, 0.1562, 0.7165]], "relaxed_in": "r²SCAN", "starting_structure": "a calculated one from the Materials Project"}, "values": {"neel_temperature_without_4f_moments_K": null, "mean_field_temperature_without_4f_moments_K": null, "curie_weiss_temperature_without_4f_moments_K": 226, "model_keeps_the_order": false, "magnon_bandwidth_meV": null, "mean_spins_with_what_they_induce_μB": {"Fe": 1.81}, "chief_couplings": [{"pair": "Fe–Fe", "distance_Å": 3.71, "neighbours": 2, "spins": "parallel", "J_meV": 25.2}, {"pair": "Fe–Fe", "distance_Å": 3.71, "neighbours": 2, "spins": "opposed", "J_meV": -23.7}, {"pair": "Fe–Fe", "distance_Å": 3.71, "neighbours": 2, "spins": "opposed", "J_meV": -10.9}, {"pair": "Fe–Fe", "distance_Å": 4.52, "neighbours": 2, "spins": "opposed", "J_meV": -8.0}, {"pair": "Fe–Fe", "distance_Å": 5.25, "neighbours": 4, "spins": "parallel", "J_meV": 7.9}, {"pair": "Fe–Fe", "distance_Å": 5.25, "neighbours": 4, "spins": "opposed", "J_meV": 4.5}, {"pair": "Fe–Fe", "distance_Å": 5.84, "neighbours": 4, "spins": "parallel", "J_meV": 8.5}, {"pair": "Fe–Fe", "distance_Å": 5.89, "neighbours": 2, "spins": "opposed", "J_meV": 2.1}, {"pair": "Fe–Fe", "distance_Å": 7.42, "neighbours": 2, "spins": "parallel", "J_meV": 3.2}, {"pair": "Fe–Fe", "distance_Å": 7.42, "neighbours": 2, "spins": "parallel", "J_meV": -3.1}, {"pair": "Fe–Fe", "distance_Å": 7.42, "neighbours": 2, "spins": "parallel", "J_meV": 0.6}]}, "ground_state": {"method": "r²SCAN", "program": "our DFT code", "energy_above_hull_meV_per_atom": 20, "magnetic_order_without_4f_moments": "antiferromagnetic"}, "notes_on_the_results": {"notes": ["With all its spins parallel, the crystal lies 20 meV per spin above this order in r²SCAN, which is far more than in the model. So its spins don't follow the model, and none of these values can be relied on.", "In this calculation it is a metal. The 4f spins of Dy are left out, since those electrons are held in the core. So these results are for the other spins alone. In the real crystal the 4f spins couple to those, which can change the order, its temperature and its magnons, most where the other spins' own couplings are weak.", "All of one atom's couplings add up to: Fe +174 meV. In such a sum each counts as positive where it favours this order. The model fades them out between 12 and 24 Å, and each sum is of the faded ones, though the chief couplings are given whole. Pairs that the crystal's symmetry relates have different couplings in this order, which no Heisenberg model on a rigid lattice would give. One cause may be that the order strains the cell, so that the pairs' lengths differ from those listed by up to 0.07 Å. The couplings are therefore averaged for all but the magnons, and then add up to: Fe +65.1 meV. In the model, parallel spins lie 3.4 meV per spin above this order, with the structure held.", "Cooled in UppASD, the model ends in a spiral or canted state, 8.1 meV per spin below this order. That gain is 19.8% of the cooled state's energy. In that state the Fe–Fe pairs at 5.25 Å that are opposed in this order have a mean cosine of +0.22, and the Fe–Fe pairs at 5.25 Å that are parallel in this order have a mean cosine of +0.17.", "In a classical Monte Carlo (UppASD) the cooled state orders at 226 K, against 308 K in mean field. Since that state isn't the collinear order that was calculated, neither of its temperatures is given as a value. Couplings from small turns may not hold so far from the calculated order, so they suggest only that turning some spins would lower it.", "The response is on a k-mesh of 1,008 points, with a smearing of 0.1 eV.", "A metal's distant couplings converge slowly. In our test on 142 metals of up to 16 atoms, by the force theorem, a k-mesh 1.5 times as fine, with the couplings faded out by 36 Å, changed the mean-field temperature by a median 1%. It changed those stiffnesses and magnon speeds that we would give as values by a median 3%, and one in ten by over 14%, and it reversed the order's stability against small turns in 9 of the metals.", "The remaining notes are on the crystal's structure and ground state.", "In its magnetic order, a distortion strains the crystal by up to 1.0% and shifts atoms by up to 0.02 Å, which is averaged out in the structure that is given."]}, "run_times": {"this_property": ["Our DFT code, r²SCAN single point (8 atoms, 144 k-points, spin-polarised, light settings): 9 s on 4 vCPUs (AMD EPYC).", "Our DFT code, r²SCAN single point with exchange couplings (8 atoms, 1,008 k-points, spin-polarised): 6.9 min on 8 vCPUs (Intel Xeon).", "UppASD, classical Heisenberg Monte Carlo temperature scan with the model's ground state and spin waves (2 spins and 1,188 couplings per cell, supercells of some thousands of spins): 17 min on 2 vCPUs (Intel Xeon).", "Together these used 90 vCPU-minutes."]}}